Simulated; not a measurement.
{"title": "H• breaking the Ge–Si back bond of (*Si)₂(*SiF)GeF, from the Ge side, on Si₀.₅Ge₀.₅(100)-(2×1), with one F on each dimer atom, at site 3", "sort": "a radical's attack on a back bond", "process": "chemical etching, by neutral molecules or atoms in a vacuum, with no ions, light or solvent", "equation": "(*Si)₂(*SiF)GeF + H(g) → (*Si)(*SiF)GeHF + *Si•", "notation": "A star marks an atom that is bound to the rest of the solid, a dot a dangling bond, and (g) one molecule or atom in the gas.", "surface": "Si₀.₅Ge₀.₅(100)-(2×1), with one F on each dimer atom. It was made from the H-ended face, with F in place of each H.", "molecules": ["H, hydrogen atom"], "series": [{"series": "A radical breaks one of a surface atom's bonds (the surface: Si₀.₅Ge₀.₅(100)-(2×1), with one F on each dimer atom; the site: 3; the bond: to *Si (a back bond); the atom's end groups: F; the atom's bonds to the solid: 3; the atom that the radical attacks: the reacting one)", "what_changes": "the etchant", "here": "H"}, {"series": "A radical breaks one of a surface atom's bonds (the etchant: H; the surface: Si₀.₅Ge₀.₅(100)-(2×1), with one F on each dimer atom; the site: 3; the atom's end groups: F; the atom's bonds to the solid: 3; the atom that the radical attacks: the reacting one; the kind of bond: one to the solid)", "what_changes": "the bond", "here": "to *Si (a back bond)"}, {"series": "A radical breaks one of a surface atom's bonds (the etchant: H; the atom's end groups: F; the atom's bonds to the solid: 3; the atom that the radical attacks: the reacting one; the kind of bond: one to the solid)", "what_changes": "the surface and its site, and where an atom has unlike bonds the one that breaks", "here": "Si₀.₅Ge₀.₅(100)-(2×1), with one F on each dimer atom; site 3; (*Si)₂(*SiF)GeF; bond to *Si (a back bond)"}, {"series": "A radical breaks one of a surface atom's bonds (the etchant: H; the surface: Si₀.₅Ge₀.₅(100)-(2×1), with one F on each dimer atom; the site: 3; the atom's end groups at first: F; the atom that the radical attacks: the reacting one; the kind of bond: one to the solid; the earlier steps' gas: F₂)", "what_changes": "the number of earlier steps on that atom, and where an atom has unlike bonds the one that breaks", "here": "0, (*Si)₂(*SiF)GeF, bond to *Si (a back bond)"}, {"series": "A radical breaks one of a surface atom's bonds (the etchant: H; the surface: Si₀.₅Ge₀.₅(100)-(2×1), with one X on each dimer atom; the site: atom 50, (*Si)₂(*SiX)GeX; the bond: to *Si (a back bond); the atom's end groups: X; the atom's bonds to the solid: 3; the atom that the radical attacks: the reacting one)", "what_changes": "the halogen X", "here": "F"}], "method": {"slab": "The slab was cut from the bulk crystal, with 7 atomic layers and an H-capped back. The lowest 2 layers and their H are held. For this record DFT relaxed all but the 32 held atoms of the slab's 80 (Ge₂₈Si₂₈H₁₆F₈), in a periodic cell of 11.07 by 11.07 Å at 90° (1.22 nm²) that is 22.5 Å high.", "dft": "Plane-wave PAW DFT, with a cutoff of 570 eV (around which the plane waves fade out), a 2×2 mesh of k-points shifted from Γ by 0.5 and 0.5 of a step, Gaussian smearing of 0.01 eV and a dipole correction. Each gas is one molecule in a box, at the same cutoff. Structures were converged on r²SCAN+rVV10's own forces, to 0.03 eV/Å unless a doubt says otherwise, by our optimiser, in which a learned potential only chooses the next point. Each energy is then a single point with a search for lower electronic states, magnetic ones included. The values in HSE06-D3(BJ), rev-vdW-DF2 and RPBE are such single points on r²SCAN+rVV10's structures, and not those methods' own minima or saddles. RPBE has no dispersion term, so can put a state that dispersion binds, as it does a large adsorbed molecule, far too high.", "search": "Paths were searched with the potential PET-MAD (PET-MAD-S 1.6, learned from r²SCAN without spin), with D3(BJ) added. From 2 choices of reacting atoms it relaxed 80 poses with the bonds half made, tried to climb from 16 of them to saddles, and drove the bonds from 26 other starts, and found 0 paths. A path, or another reaction altogether, may exist. Beside those counts, a second search from 40 new starts, with another learned potential, offered DFT no further path. Paths that begin after some other reaction were refused. Products with no other broken bond were also sought from every side of the bond. In a further try DFT led the etchant to the bond along 5 open lines, which PET-MAD had helped to choose. On a line, one of the etchant's atoms was held near points 0.2 Å apart while the rest relaxed roughly, and was then let go. Saddles were sought freely from the humps of any line that ended as asked. Of 5 starts, 1 gave the step's new bonds with no other change, and 4 took the etchant to another atom or bond. That gave no whole path that could be used.", "zero_point_terms": "They are harmonic, from the vibrations of 9 atoms at and around the reacting bonds, with all the others held.", "warnings": "The optimiser's points go through the program's interface for dynamics, which can warn of a trajectory's energy whenever the search jumps to an unrelated structure. A real change of electronic state at a given structure shows against its single point, and is then listed as a doubt."}, "known_errors": ["For five abstractions of H from silanes and germane by H or Br atoms in the gas, whose measured activation energies are 0.03 to 0.22 eV, r²SCAN+rVV10 and HSE06-D3(BJ) gave no barrier, and CCSD(T) on r²SCAN+rVV10's paths was 67% too low, so all missed our mark. The highest step of one atom's removal didn't predict the measured activation energies of eight whole etches of Si and SiO₂, and missed our mark. Three of those, all by halogens or their atoms, had a stage for which no path to a stable product was found, and the other five were off by 0.8 eV on average (about 80%).", "In a random 44 steps with a whole barrier, a harder search from another seed moved that by a mean 0.04 eV (3%), and lowered no highest saddle by over 0.05 eV, but in two it found only a barrier 0.3 or 0.5 eV (5 or 48%) higher. Of eight with a partial or stray path, it lowered one by 1.05 eV (75% of those barriers' mean). Of 11 with no barrier, it gave a saddle in one. ", "Energies are electronic ones, extrapolated to no smearing, with no zero-point, thermal or entropy terms and no spin–orbit coupling. They hold for this slab and coverage, and the slab's size wasn't varied for this case.", "So the lack of a path doesn't show that this step is hard."], "doubts": ["Semilocal DFT spreads an unpaired electron too widely, which usually lowers a radical's barriers, and can remove them.", "The alloy is one random arrangement, with each layer half Ge and every dimer Si–Ge, whereas Ge gathers at a real face.", "Some of these results are doubtful; see the notes after them."], "reacting_bonds": {"mechanism_searched": "The radical binds to the reacting Ge atom, and the bond parts. An attack on the bond's other atom is another step.", "where_the_product's_search_began": "directly", "bonds_to_form": ["Ge50–H81"], "bonds_to_break": ["Ge50–Si47"]}, "outcome": "No path for this step was found, so the barrier is unknown. The search ended thus: “The search with the potential found no path.” The product is the lowest that a separate search with the potential found, relaxed by DFT. One line along which DFT led the etchant ended with the step's bonds made and parted, but only after the etchant had bound to another atom and been led on from there.", "values": [{"quantity": "barrier", "definition": "No path was found.", "eV": null}, {"quantity": "reaction energy, with further reactions", "definition": "The energy of the surface after the step less that of the reactants apart. It's negative where the step releases energy. It isn't that of the equation as written, since other bonds have changed too (in the surface after the step, Ge50–F74 parted).", "eV": {"r²SCAN+rVV10": -1.51, "HSE06-D3(BJ)": -1.32, "rev-vdW-DF2": -1.56, "RPBE": -1.2}, "agreement": "The slab's 3 methods with dispersion agree on the sign, and span 0.24 eV, or 16% of r²SCAN+rVV10's value. RPBE, without dispersion, has the same sign as r²SCAN+rVV10.", "zero_point_term_to_add_eV": {"r²SCAN+rVV10": 0.19}}], "states": {"about": "All of these are r²SCAN+rVV10's, unless a key names another method. An atom's number is its place in the cell, and a bonded neighbour is any atom within about 1.3 times the sum of the covalent radii, which at a saddle can be a mere contact. Energies count from the surface before the step, with any arriving gas far away. Stiff vibrations are the harmonic ones above 1300 cm⁻¹, of the atoms around the reacting bonds alone. Bader's charges are left out where their basins were doubtful, and on a slab with covalent bonds between like atoms, where their signs can mislead. Löwdin's are on another scale, and are too positive by the electrons that their orbitals miss, as their mean shows. Atoms' moments are Hirshfeld's. A slab's gap and edges are those of the whole thin slab at its k-points, surface states and underside included, so they aren't the material's own. Those points omit Γ, so they can overstate even the slab's gap, and serve only to compare states. The dipole is the whole cell's, and is positive where its positive end is on top.", "in_order": [{"state": "the surface before the step", "is": "a minimum", "lengths_Å": {"Ge50–Si47": 2.4}, "bonded_neighbours_Å": {"Si47": "Si55 2.35, Ge38 2.39, Ge39 2.40, Ge50 2.40", "Ge50": "F74 1.74, Si47 2.40, Si42 2.41, Si53 2.46"}, "loewdin_charges_e": {"Si47": 0.03, "Ge50": 0.53, "mean of all atoms": 0.04}, "gap_eV": {"r²SCAN+rVV10": 1.4, "HSE06-D3(BJ)": 1.82}, "band_edges_from_the_vacuum_eV": {"r²SCAN+rVV10": {"highest_filled": -7.02, "lowest_empty": -5.61}, "HSE06-D3(BJ)": {"highest_filled": -7.36, "lowest_empty": -5.54}}, "dipole_e_Å": -1.38}, {"state": "the arriving gas", "is": "an atom of H", "bonded_neighbours_Å": {"H81": "none"}, "loewdin_charges_e": {"H81": 0.0, "mean of all atoms": 0.0}, "moments_muB": {"molecule": 1.0, "H81": 1.0}}, {"state": "the surface after the step", "is": "a minimum", "energy_eV": -1.51, "lengths_Å": {"Ge50–H81": 1.52, "Ge50–Si47": 3.74}, "stiff_vibrations_per_cm": [2125], "bonded_neighbours_Å": {"Si47": "F74 1.63, Si55 2.34, Ge39 2.36, Ge38 2.40", "Ge50": "H81 1.52, Si53 2.37, Si42 2.38", "H81": "Ge50 1.52"}, "loewdin_charges_e": {"Si47": 0.65, "Ge50": 0.14, "H81": 0.04, "mean of all atoms": 0.04}, "moments_muB": {"cell": 1.0, "Ge50": 0.45}, "gap_eV": {"r²SCAN+rVV10": 0.75, "HSE06-D3(BJ)": 1.06}, "band_edges_from_the_vacuum_eV": {"r²SCAN+rVV10": {"highest_filled": -6.12, "lowest_empty": -5.37}, "HSE06-D3(BJ)": {"highest_filled": -6.32, "lowest_empty": -5.26}}, "dipole_e_Å": -1.14, "other_bonds_since_the_reactants": "Si47–F74 formed, and Ge50–F74 parted"}]}, "structures": {"about": "Positions in Å of the reacting groups and the atoms that hold them, with the vacuum along +z. The minima and saddles are r²SCAN+rVV10's. The slab is periodic in its plane, so two bonded atoms may be printed a cell apart.", "the surface before the step": "Ge38 11.06 8.32 12.40; Ge39 8.34 11.06 12.61; Si42 6.96 6.85 13.84; Si47 9.76 9.64 13.92; Ge50 8.81 7.77 15.08; Si53 10.54 6.03 15.15; Si55 11.56 10.62 15.08; F74 8.31 8.20 16.69", "the surface after the step": "Ge38 10.96 8.31 12.48; Ge39 8.34 11.15 12.52; Si42 7.01 6.79 13.89; Si47 9.79 9.87 13.89; Ge50 8.54 6.86 15.71; Si53 10.62 5.82 15.24; Si55 11.63 10.70 15.07; F74 8.78 9.33 15.04; H81 8.26 7.65 16.98"}, "notes_on_the_results": {"doubts": ["By the surface after the step, Ge50–F74 parted too. The equation doesn't show that, and the energies include it."]}, "run_times": ["r²SCAN+rVV10 relaxation, with the learned potential PET-MAD choosing the steps, 7 runs (80 to 81 atoms): 42 to 1,045 s each on 16 vCPUs (AMD EPYC, Intel Xeon).", "r²SCAN+rVV10 single point, with a search for lower electronic states, 9 runs (80 to 81 atoms): 64 to 560 s each on 16 vCPUs (AMD EPYC, Intel Xeon).", "search for the step's paths with the learned potential PET-MAD and D3(BJ), 2 runs (81 atoms): 880 to 2,686 s each on 16 vCPUs (AMD EPYC, Intel Xeon).", "starts for a second search with the learned potential PET-MAD and D3(BJ), 2 runs (81 atoms): 83 to 147 s each on 8 vCPUs (Intel Xeon).", "searches for saddles and their ends with a learned potential, and not DFT, 2 runs (81 atoms): 24 to 71 s each on one shared H100.", "search for the lowest product with the learned potential PET-MAD and D3(BJ) (81 atoms): 146 s on 16 vCPUs (AMD EPYC).", "r²SCAN+rVV10 relaxation of a molecule in the DFT code, with the learned potential PET-MAD choosing the steps (1 atoms): 28 s on 8 vCPUs (AMD EPYC).", "r²SCAN+rVV10 single point of a molecule in the DFT code, with a search for lower electronic states (1 atoms): 33 s on 8 vCPUs (AMD EPYC).", "rev-vdW-DF2 single point of a molecule in the DFT code, with a search for lower electronic states (1 atoms): 14 s on 8 vCPUs (AMD EPYC).", "RPBE single point of a molecule in the DFT code, with a search for lower electronic states (1 atoms): 9 s on 8 vCPUs (AMD EPYC).", "HSE06-D3(BJ) single point of a molecule in the DFT code, with a search for lower electronic states (1 atoms): 10 s on 8 vCPUs (AMD EPYC).", "rev-vdW-DF2 single point, with a search for lower electronic states, 4 runs (80 to 81 atoms): 61 to 213 s each on 16 vCPUs (AMD EPYC, Intel Xeon).", "RPBE single point, with a search for lower electronic states, 4 runs (80 to 81 atoms): 48 to 390 s each on 16 vCPUs (AMD EPYC, Intel Xeon).", "HSE06-D3(BJ) single point, with a search for lower electronic states, 3 runs (80 to 81 atoms): 336 to 881 s each on 16 vCPUs (AMD EPYC).", "r²SCAN+rVV10 force constants by finite differences in the DFT code, 4 runs (80 to 81 atoms): 330 to 3,745 s each on 16 vCPUs (AMD EPYC, Intel Xeon).", "r²SCAN+rVV10 force constants by finite differences in the DFT code (1 atoms): 32 s on 8 vCPUs (AMD EPYC).", "r²SCAN+rVV10 search for saddles and their ends in the DFT code, with the learned potential PET-MAD choosing the steps (81 atoms): 1,276 s on 16 vCPUs (AMD EPYC 9755).", "HSE06-D3(BJ) single point, with a search for lower electronic states (80 atoms): 24 s on one H200.", "single points of a molecule or a capped cluster in HSE06-D3(BJ), ωB97M-V, r²SCAN+rVV10, in a triple-zeta basis, in the DFT code, 3 runs (1 to 29 atoms): 4 to 92 s each on 8 vCPUs (AMD EPYC, AMD EPYC 9755).", "search for open lines to the bond with the learned potential PET-MAD and D3(BJ) (81 atoms): 358 s on 16 vCPUs (AMD EPYC).", "r²SCAN+rVV10 search for a direct attack in the DFT code, with the learned potential PET-MAD choosing the steps, 5 runs (81 atoms): 819 to 6,227 s each on 16 vCPUs (AMD EPYC, Intel Xeon).", "search for an intact product with the learned potential PET-MAD and D3(BJ) (81 atoms): 522 s on 16 vCPUs (AMD EPYC)."]}